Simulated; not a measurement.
{"formula": "PbNiUO6", "space_group": "P312", "property": "Bader charges", "method": {"name": "r²SCAN+U (U = 2.4 eV on Ni and 1 eV on uranium), with Bader's analysis of the density", "program": "our DFT code", "known_error": "In our tests on over 100 crystals, our DFT code's and VASP's mean charges of an element differed by 0.01 e in the median, and by about 0.3 e at most, in perchlorates, where our DFT code's match a calculation with all the electrons."}, "notes": ["A Bader charge is not an oxidation state: in a salt it's usually smaller, and in an alloy it also counts how the atoms share the space.", "Our own script averages the atoms' charges, and gives any maximum of the density on a bond between two like atoms of a non-metal or metalloid to those atoms.", "The values leave out spin–orbit coupling.", "The remaining notes are on the crystal's structure and ground state.", "In our tests on oxides of divalent Mn or Ni, the gap in r²SCAN with a U was mostly too narrow, by up to 1.8 eV.", "With spin–orbit coupling a gap in r²SCAN+U is usually too narrow, so it needn't be nearer the real one than the gap without.", "r²SCAN+U can choose the wrong magnetic order, or give one to a crystal that really has none."], "structure": {"cell": {"a": 5.28, "c": 4.776}, "sites": [["Pb", "1a", 0, 0, 0], ["Ni", "1d", "1/3", "2/3", 0.5], ["U", "1f", "2/3", "1/3", 0.5], ["O", "6l", 0.3397, -0.001, 0.7361]], "relaxed_in": "r²SCAN+U (U = 2.4 eV on Ni and 1 eV on uranium)", "starting_structure": "a calculated one from the Alexandria database"}, "values": {"mean_charges_e": {"Pb": 2.21, "Ni": 1.35, "U": 3.01, "O": -1.1}, "mean_basin_volumes_Å3": {"Pb": 14.1, "Ni": 8.8, "U": 13.9, "O": 13.1}}, "ground_state": {"method": "r²SCAN+U", "program": "our DFT code", "energy_above_hull_meV_per_atom": 57, "magnetic_order": "antiferromagnetic"}, "run_times": {"this_property": ["Our DFT code, r²SCAN+U single point with Bader charges (18 atoms, 196 k-points, spin-polarised): 26 s on 16 vCPUs (Intel Xeon)."]}}